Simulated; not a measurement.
{"formula": "Fe2AlB2", "space_group": "Cmmm", "property": "dilute substitutional solute", "of": {"solute": "Si"}, "method": {"name": "r²SCAN supercell, relaxed in a fixed cell and corrected for its strain", "program": "dft", "known_error": "In pure non-magnetic metals, plain r²SCAN missed 22 measured heats of solution by 0.13 eV on average and up to 0.5, 32 changes of volume by 0.6 Å³ and up to 3.8, with transition metals' the worst, and 18 bindings with a vacancy by 0.07 eV and up to 0.2, and all three heats at saturation were 0.3 to 0.7 eV too high; no compound was checked; no magnet was checked in this functional."}, "notes": ["One atom of Si took the place of one of Al or B or Fe in a ferromagnetic supercell of 100 atoms that repeats every 10.7 Å, and the atoms were relaxed in the fixed cell. Each of three unlike sites was calculated.", "The remaining notes are on the crystal's structure and ground state.", "r²SCAN puts the magnetic metals Cr, Fe and Co too low in energy beside many of their compounds, so one that has been made can seem unstable, most of all where that element is among its competing phases.", "r²SCAN can give a metal moments that are too large, or that the real one lacks, and can choose the wrong order."], "caution": "The crystal's structure or ground state is in some doubt; see the notes after the results.", "values": {"replaces": "Al", "heat_of_solution_from_its_element_eV": 0.35, "chemical_potential_of_the_replaced_atom_for_that_heat_from_its_element_eV": -0.51, "heat_of_solution_at_saturation_eV": 0.51, "change_of_volume_Å3_per_solute_atom": -2.2}, "structure": {"cell": {"a": 2.89, "b": 10.939, "c": 2.864}, "sites": [["Fe", "4i", 0, 0.1472, 0], ["Al", "2c", 0.5, 0, 0.5], ["B", "4j", 0, 0.2943, 0.5]], "relaxed_in": "r²SCAN", "starting_structure": "a measured one from the Crystallography Open Database"}, "ground_state": {"method": "r²SCAN", "program": "dft", "energy_above_hull_meV_per_atom": 5, "magnetic_order": "ferromagnetic"}, "notes_on_the_results": {"notes": ["Its heat of solution on Al is 0.35 eV, counted from Si (space group Fd-3m). That is for the growth of the host that favours the solute most, with a chemical potential, counted from the element at 0 K, of −0.51 eV for Al, in equilibrium with solid FeB from the Materials Project. The heat would be 1.90 eV on B and 2.77 eV on Fe, in the growth that favours each. So those differences needn't be site preferences. The Si prefers the site of Al to that of B by 1.66 eV where the host is grown poorest in Al, the site of Al to that of B by 1.43 eV where it is poorest in B, and the site of Al to that of B by 1.50 eV where it is poorest in Fe. At saturation the heat on Al is 0.51 eV, with chemical potentials, counted from the elements at 0 K, of −0.16 eV for Si and −0.51 eV for Al, in equilibrium with elemental B, solid FeB from the Materials Project and solid FeSi₂ from the Materials Project. The higher the heat at saturation, the less dissolves.", "With the Si on Al, relaxing moves the nearest atoms: 2 B by 0.02 Å inwards; 8 Fe by 0.04 Å inwards. The Si stays on the site, and as nearest neighbours has 2 B at 2.23 Å and 8 Fe at 2.56 Å. By the cell's stress and the host's bulk modulus, each atom of Si would shrink the crystal by 2.2 Å³, or 24% of a mean atom's volume. The Si has next to no moment. It changes the crystal's net moment by +0.61 μB.", "On B the Si would change the volume by +9.0 Å³, and has 2 B at 1.95 Å, 6 Fe at 2.20 to 2.27 Å and 1 Al at 2.31 Å. On Fe it would change the volume by +3.1 Å³, and has 6 B at 2.15 Å.", "No site between the atoms was calculated. Each cell was relaxed again after the Si had been pushed 0.3 Å off its place, so that no symmetry could hold it. That gained no more than 0.02 eV. A lower form may still have been missed. Zero-point motion and the entropy of vibrations are left out.", "The remaining notes are on the crystal's structure and ground state.", "The crystal lies 5 meV per atom above another structure of this formula, one from our own calculations in space group Pbam."]}, "run_times": {"this_property": ["Choice of a supercell: 2 s on 16 vCPUs (AMD EPYC).", "r²SCAN single point (5 atoms, 3,840 k-points, spin-polarised): 40 s on 16 vCPUs (AMD EPYC).", "r²SCAN single point, 5 runs (spin-polarised): from 40 s (5 atoms, 3,840 k-points) to 5.5 min (100 atoms, 192 k-points) on 16 vCPUs (AMD EPYC), summing to 15 min.", "r²SCAN relaxation in a fixed cell, 9 runs (100 atoms, 16 k-points, spin-polarised): from 54 s (4 steps) to 3.1 min (5 steps) on 16 vCPUs (AMD EPYC), summing to 15 min.", "Together these used 8.2 vCPU-hours.", "Its runs, timed or not, include those on the perfect crystal, but not any shared ones behind its elements' energies and its competing phases."]}}